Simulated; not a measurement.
{"title": "On HfF₄(100), one Hf atom takes 2 hfac in exchange for the surface's halide", "sort": "ligand exchange", "process": "A model of a step in thermal atomic layer etching. Materials and reagents are varied systematically, so this pair needn't be a known or workable etch.", "surface": "HfF₄(100). The reacting atom is one of the top Hf atoms, chosen for its low coordination. It starts with 6 F as neighbours, of which 1 F is terminal.", "notation": "Each energy is that of its equation's right side less the left, so it's negative where energy is released. What isn't in square brackets is a gas. hfac is hexafluoroacetylacetonate.", "series": [{"series": "On fluorides and fluorinated surfaces, a metal atom takes 2 hfac in exchange for the surface's halide", "what_changes": "the surface", "here": "HfF₄(100)"}, {"series": "On surfaces of HfF₄, a metal atom takes 2 hfac in exchange for the surface's halide", "what_changes": "the face or the site", "here": "HfF₄(100)"}, {"series": "On HfF₄(100), one Hf atom takes 2 of an anionic ligand in exchange for the surface's halide", "what_changes": "the ligand", "here": "hfac"}, {"series": "On HfF₄(100), one Hf atom takes one hfac after another", "what_changes": "their number", "here": 2}], "method": {"slab": "The slab was cut from the crystal, at r²SCAN+rVV10's lattice, as a stoichiometric and nonpolar one whose ending the learned potential PET-MAD chose. Both its sides were relaxed in r²SCAN+rVV10 before its lowest atoms were held. For this record DFT relaxed all but the 54 held atoms of the slab's 160 (Hf₃₂F₁₂₈), in a periodic cell of 12.51 by 12.51 Å at 104° (1.52 nm²) that is 32.5 Å high.", "dft": "Plane-wave PAW DFT in our DFT code, with a cutoff of 570 eV (around which the plane waves fade out), the Γ point alone, Gaussian smearing of 0.02 eV and a dipole correction. Each gas is one molecule in a box, at the same cutoff. Structures were converged on r²SCAN+rVV10's own forces, to 0.03 eV/Å unless a doubt says otherwise, by our optimiser, in which a learned potential only chooses the next point. Each energy is then a single point with a search for lower electronic states, magnetic ones included. The values in HSE06-D3(BJ), rev-vdW-DF2, RPBE and ωB97M-V are such single points on r²SCAN+rVV10's structures, and not those methods' own minima or saddles. RPBE has no dispersion term, so can put a state that dispersion binds, as it does a large adsorbed molecule, far too high.", "search": "Each changed surface was searched with the potential PET-MAD-S 1.6, learned from r²SCAN without spin, with D3(BJ) added, in 144 to 480 relaxations from random starts, short hot dynamics, ligands placed anew and hops of anions. Only forms in which every ligand is whole and bonded to the reacting atom, and no other metal atom has moved by over 1.6 Å, were counted. Those counts include a deeper search, from new starts and with more moves of anions, for the surface with 2 hfac on its Hf atom and 2 F fewer and the surface without its Hf atom and 4 F. The vacancy was also searched without the limit on moves, which gained 0.1 eV at most. Molecules' shapes and spins were searched with the learned potential OrbMol-v2. DFT relaxed the lowest one or few of each, and its own lowest is given. A lower form may exist.", "crystal": "The bulk crystal is HfF₄ in the space group C2/c, relaxed in r²SCAN+rVV10, with a 3×3×4 mesh of k-points."}, "known_errors": ["This sort missed our check against the temperatures at which chlorosilanes and TiCl₄ begin to etch fluoride powders, which tests only an order. Over 17 cases, the energy of an atom's whole removal from one flat face in r²SCAN+rVV10 put 28 of 38 like pairs (74%) in the measured order, where the mark was 75% and chance gives 50%. Those cases rest on seven slabs, and no other ligand or sort of surface was tested.", "A search with twice the effort and another seed led DFT to a form of one of the changed surfaces over 0.1 eV lower in 11 of 46 repeated cases (by up to 1.33 eV). Those repeats were made without any deeper search. On halides, slabs with 1.5 to 2.1 times the atoms changed 12 cases' energies by 0.076 eV on average (2.1% of their mean size), and by at most 0.22. VASP, on the same structures and where it found the same total moments, changed 26 cases' energies by 0.035 eV on average (1.3% of their mean size), and by at most 0.18. A finer k-mesh changed 24 cases' energies by 0.007 eV on average (0.2% of their mean size), and by at most 0.08.", "With two or more ligands on the atom, one search alone can miss a far lower form. ", "Molecules and crystals passed our check of the changes between like cases, against measured or tabulated enthalpies, which include the vibrations that these energies lack. r²SCAN+rVV10's mean errors, with their shares of the enthalpies' mean size, were 0.17 eV (5%) for 19 sublimations of halides, 0.10 eV (9%) for 13 gaseous dimers and adducts, 0.31 eV (33%) for 9 gas reactions that each exchange two to four F for Cl (half of it from InF₃ alone) and 0.33 eV (35%) for 4 reactions that form gaseous acetylacetonates. In the first two groups its values mostly lie above the enthalpies. On r²SCAN+rVV10's structures the four shares were 4, 8, 50 and 52% in HSE06-D3(BJ); 11, 10, 39 and 46% in rev-vdW-DF2; 43, 42, 41 and 53% in RPBE; 4, 5, 35 and 24% in ωB97M-V.", "Energies are electronic ones, extrapolated to no smearing, with no zero-point, thermal or entropy terms and no spin–orbit coupling. They hold for this slab and coverage, and the slab's size wasn't varied for this case.", "These are differences between minima. No barrier was calculated, nor any decomposition of the ligands, and each gas is the one written molecule, though some would condense or form larger ones."], "doubts": ["Some of these results are doubtful; see the notes after them."], "values": [{"quantity": "energy to take up the last ligand from its acid", "definition": "[the surface with 1 hfac on its Hf atom and 1 F fewer] + Hhfac → [the surface with 2 hfac on its Hf atom and 2 F fewer] + HF", "eV": {"r²SCAN+rVV10": -0.08, "HSE06-D3(BJ)": 0.13, "rev-vdW-DF2": 0.19, "RPBE": 1.44, "ωB97M-V": -0.16}, "agreement": "The 4 methods with dispersion disagree on the sign, and span 0.35 eV. RPBE, without dispersion, has the opposite sign to r²SCAN+rVV10."}, {"quantity": "energy for the atom to leave with its ligands", "definition": "[the surface with 2 hfac on its Hf atom and 2 F fewer] → [the surface without its Hf atom and 4 F] + HfF₂(hfac)₂", "eV": {"r²SCAN+rVV10": 4.02, "HSE06-D3(BJ)": 3.33, "rev-vdW-DF2": 2.69, "RPBE": -0.87, "ωB97M-V": 4.08}, "agreement": "The 4 methods with dispersion agree on the sign, and span 1.39 eV, or 35% of r²SCAN+rVV10's value. RPBE, without dispersion, has the opposite sign to r²SCAN+rVV10."}, {"quantity": "energy for the atom to leave as its plain halide", "definition": "[the starting surface] → [the surface without its Hf atom and 4 F] + HfF₄", "eV": {"r²SCAN+rVV10": 3.65, "HSE06-D3(BJ)": 3.23, "rev-vdW-DF2": 2.69, "RPBE": 0.81, "ωB97M-V": 3.69}, "agreement": "The 4 methods with dispersion agree on the sign, and span 1.00 eV, or 27% of r²SCAN+rVV10's value. RPBE, without dispersion, has the same sign as r²SCAN+rVV10."}, {"quantity": "energy of the whole removal from this site", "definition": "[the starting surface] + 2 Hhfac → [the surface without its Hf atom and 4 F] + HfF₂(hfac)₂ + 2 HF", "eV": {"r²SCAN+rVV10": 3.12, "HSE06-D3(BJ)": 2.78, "rev-vdW-DF2": 2.4, "RPBE": 1.13, "ωB97M-V": 3.05}, "agreement": "The 4 methods with dispersion agree on the sign, and span 0.72 eV, or 23% of r²SCAN+rVV10's value. RPBE, without dispersion, has the same sign as r²SCAN+rVV10."}, {"quantity": "energy of the whole removal from the bulk crystal", "definition": "[one Hf atom's share of the bulk crystal] + 2 Hhfac → HfF₂(hfac)₂ + 2 HF", "eV": {"r²SCAN+rVV10": 2.2, "HSE06-D3(BJ)": 1.94, "rev-vdW-DF2": 1.68, "RPBE": 0.81, "ωB97M-V": 2.14}, "agreement": "The 4 methods with dispersion agree on the sign, and span 0.52 eV, or 24% of r²SCAN+rVV10's value. RPBE, without dispersion, has the same sign as r²SCAN+rVV10."}], "notes": ["In the search for the surface with 2 hfac on its Hf atom and 2 F fewer, the learned potential met a form 0.30 eV below its own lowest, in which a ligand was no longer bonded to the reacting atom, and which DFT didn't calculate. That form was passed over, so the state may be metastable."], "states": {"about": "All of these are r²SCAN+rVV10's, unless a key names another method. An atom's number is its place in the cell, and a bonded neighbour is any atom within about 1.3 times the sum of the covalent radii. A slab's gap and edges are those of the whole thin slab at its k-points, surface states and underside included, so they aren't the material's own. Where a molecule has no bound empty level, its LUMO is a state of its box. The dipole is the whole cell's, and is positive where its positive end is on top. Numbers differ from state to state. Positions are those of the reacting atom, its ligands and their bonded neighbours, or of the atoms around a vacancy, with the vacuum along +z.", "each": [{"state": "the starting surface", "formula": "Hf₃₂F₁₂₈", "bonded_neighbours_Å": {"Hf30": "F148 1.87, F128 2.01, F134 2.02, F117 2.02, F139 2.04, F109 2.11"}, "bonds_that_tie_it_to_the_surface_Å": {"Hf30": [2.01, 2.02, 2.02, 2.04, 2.11]}, "bader_charges_e": {"Hf30": 2.91}, "gap_eV": {"r²SCAN+rVV10": 6.05, "HSE06-D3(BJ)": 7.61}, "band_edges_from_the_vacuum_eV": {"r²SCAN+rVV10": {"highest_filled": -10.83, "lowest_empty": -4.78}, "HSE06-D3(BJ)": {"highest_filled": -11.99, "lowest_empty": -4.38}}, "dipole_e_Å": 0.0, "positions_Å": "Hf30 4.20 6.51 17.83; F109 5.38 6.00 16.17; F117 4.10 4.52 18.15; F128 5.95 7.34 18.35; F134 3.69 8.34 17.14; F139 2.76 6.08 16.46; F148 3.32 6.80 19.46"}, {"state": "the surface with 1 hfac on its Hf atom and 1 F fewer", "formula": "Hf₃₂C₅HO₂F₁₃₃", "other_starts_relaxed_by_dft_lie_higher_by_eV": [0.07, 0.26, 0.43], "bonded_neighbours_Å": {"Hf30": "F133 2.03, F127 2.04, F109 2.05, F147 2.06, F138 2.09, O172 2.08, O160 2.09"}, "bonds_that_tie_it_to_the_surface_Å": {"Hf30": [2.03, 2.04, 2.05, 2.06, 2.09]}, "ligands'_bonds_to_metal_atoms_Å": ["hfac: O160–Hf30 2.09, O172–Hf30 2.08"], "rise_from_its_starting_place_Å": 0.02, "bader_charges_e": {"Hf30": 2.9, "O160": -1.22, "O172": -1.21, "sum over the ligands": -0.62}, "gap_eV": {"r²SCAN+rVV10": 3.59, "HSE06-D3(BJ)": 4.45}, "dipole_e_Å": 0.51}, {"state": "the surface with 2 hfac on its Hf atom and 2 F fewer", "formula": "Hf₃₂C₁₀H₂O₄F₁₃₈", "other_starts_relaxed_by_dft_lie_higher_by_eV": [0.23, 0.24, 0.31], "bonded_neighbours_Å": {"Hf30": "F133 2.07, F146 2.10, F127 2.12, F109 2.13, F138 2.15, O159 2.12, O171 2.15, O185 2.18"}, "bonds_that_tie_it_to_the_surface_Å": {"Hf30": [2.07, 2.1, 2.12, 2.13, 2.15]}, "ligands'_bonds_to_metal_atoms_Å": ["hfac: O159–Hf30 2.12, O171–Hf30 2.15", "hfac: O173–Hf21 2.03, O185–Hf30 2.18"], "rise_from_its_starting_place_Å": 0.14, "bader_charges_e": {"Hf30": 2.93, "O159": -1.21, "O171": -1.22, "O173": -1.26, "O185": -1.23, "sum over the ligands": -1.33}, "gap_eV": {"r²SCAN+rVV10": 2.98, "HSE06-D3(BJ)": 3.81}, "band_edges_from_the_vacuum_eV": {"r²SCAN+rVV10": {"highest_filled": -7.8, "lowest_empty": -4.82}, "HSE06-D3(BJ)": {"highest_filled": -8.31, "lowest_empty": -4.5}}, "dipole_e_Å": 0.83, "positions_Å": "Hf21 7.61 8.84 17.74; Hf30 4.24 6.53 17.97; F109 5.46 5.93 16.33; F127 5.77 7.98 17.68; F133 3.42 8.27 17.21; F138 2.91 6.04 16.36; F146 3.92 4.47 18.11; O159 2.37 6.35 18.95; C160 1.83 6.76 20.02; C161 0.57 6.01 20.45; F162 0.95 4.91 21.12; F163 -0.18 6.74 21.28; F164 -0.17 5.65 19.41; C165 2.35 7.73 20.87; C166 3.64 8.17 20.64; C167 4.30 9.15 21.61; F168 4.93 10.12 20.96; F169 5.21 8.47 22.34; F170 3.42 9.69 22.46; O171 4.41 7.76 19.73; H172 1.78 8.08 21.71; O173 8.00 7.76 19.41; C174 8.08 7.21 20.55; C175 9.00 7.92 21.56; F176 9.56 7.06 22.40; F177 9.95 8.61 20.94; F178 8.25 8.78 22.27; C179 7.34 6.13 21.01; C180 6.25 5.59 20.32; C181 5.32 4.66 21.14; F182 5.58 3.39 20.87; F183 5.45 4.86 22.46; F184 4.04 4.92 20.82; O185 5.93 5.79 19.13; H186 7.52 5.81 22.02"}, {"state": "Hhfac", "formula": "C₅H₂O₂F₆", "bonded_neighbours_Å": {"H1": "O14 1.01"}, "bader_charges_e": {"H1": 0.65, "O14": -1.16}}, {"state": "HF", "formula": "HF", "bonded_neighbours_Å": {"H1": "F2 0.92"}, "bader_charges_e": {"H1": 0.72, "F2": -0.72}}, {"state": "the surface without its Hf atom and 4 F", "formula": "Hf₃₁F₁₂₄", "other_starts_relaxed_by_dft_lie_higher_by_eV": [0.05, 0.13, 0.31], "bonded_neighbours_Å": {"F136": "Hf30 1.91", "F115": "Hf24 1.88", "Hf21": "F126 1.88, F138 1.89, F108 2.01, F109 2.11, F125 2.13, F112 2.14", "Hf24": "F115 1.88, F140 1.89, F141 2.03, F116 2.07, F121 2.11, F130 2.13", "Hf29": "F143 1.86, F129 2.03, F123 2.05, F128 2.06, F127 2.06, F137 2.08", "Hf22": "F52 2.02, F50 2.03, F112 2.04, F53 2.04, F45 2.08, F118 2.08, F111 2.09", "F126": "Hf21 1.88", "Hf25": "F139 1.88, F131 1.91, F122 2.13, F141 2.14, F117 2.15, F114 2.16, F108 2.20"}, "gap_eV": {"r²SCAN+rVV10": 5.8, "HSE06-D3(BJ)": 7.39}, "dipole_e_Å": -0.1, "positions_Å": "Hf21 -1.84 -3.47 17.81; Hf22 -2.16 -6.42 15.01; Hf24 2.93 2.53 17.92; Hf25 -0.41 0.39 17.89; Hf29 2.57 10.26 16.90; F115 2.97 4.06 19.01; F126 -1.27 -4.56 19.22; F136 2.88 6.15 16.21"}, {"state": "HfF₂(hfac)₂", "formula": "HfC₁₀H₂O₄F₁₄", "bonded_neighbours_Å": {"Hf1": "F3 1.89, F2 1.89, O30 2.09, O16 2.09, O4 2.20, O18 2.20"}, "bader_charges_e": {"Hf1": 2.81, "F2": -0.7, "F3": -0.7, "O4": -1.22, "O16": -1.22, "O18": -1.22, "O30": -1.22}, "homo_lumo_gap_eV": {"r²SCAN+rVV10": 3.33, "HSE06-D3(BJ)": 4.17}, "positions_Å": "Hf1 8.13 10.56 8.05; F2 8.10 10.43 6.16; F3 6.39 10.01 8.55; O4 8.73 10.68 10.16; C5 9.61 10.05 10.81; C6 9.94 10.67 12.17; F7 10.44 11.90 11.98; F8 8.83 10.79 12.91; F9 10.83 9.96 12.86; C10 10.28 8.89 10.39; C11 9.98 8.32 9.17; C12 10.65 7.00 8.76; F13 9.71 6.07 8.55; F14 11.48 6.54 9.71; F15 11.34 7.17 7.64; O16 9.18 8.77 8.29; H17 10.99 8.43 11.05; O18 10.14 11.45 7.98; C19 10.55 12.58 8.35; C20 12.08 12.68 8.44; F21 12.52 11.81 9.37; F22 12.64 12.35 7.28; F23 12.50 13.90 8.79; C24 9.77 13.69 8.67; C25 8.39 13.62 8.58; C26 7.54 14.87 8.84; F27 6.72 14.65 9.87; F28 6.80 15.15 7.77; F29 8.29 15.94 9.13; O30 7.70 12.60 8.29; H31 10.24 14.62 8.95"}, {"state": "HfF₄", "formula": "HfF₄", "bonded_neighbours_Å": {"Hf1": "F5 1.89, F2 1.89, F4 1.89, F3 1.89"}, "bader_charges_e": {"Hf1": 2.78, "F5": -0.69}}]}, "notes_on_the_results": {"doubts": ["In the surface with 2 hfac on its Hf atom and 2 F fewer the ligands come within 3.0 Å of their periodic images, so its energy is that of a crowded layer."]}, "run_times": ["r²SCAN+rVV10 relaxation in our DFT code, with the learned potential PET-MAD choosing the steps, 17 runs (155 to 186 atoms): 59 to 275 s each on 16 vCPUs (AMD EPYC).", "r²SCAN+rVV10 single point in our DFT code, with a search for lower electronic states, 17 runs (155 to 186 atoms): 144 to 1,069 s each on 16 vCPUs (AMD EPYC, Intel Xeon Platinum 8488C).", "search for low forms with the learned potential PET-MAD and D3(BJ), 4 runs (155 to 186 atoms): 1,800 to 5,680 s each on 16 vCPUs (AMD EPYC, Intel Xeon).", "search for low forms with the learned potential PET-MAD and D3(BJ), 4 runs (155 to 186 atoms): 2,916 to 4,530 s each on 32 vCPUs (AMD EPYC).", "rev-vdW-DF2 single point in our DFT code, with a search for lower electronic states, 5 runs (155 to 186 atoms): 68 to 399 s each on 16 vCPUs (AMD EPYC, Intel Xeon).", "RPBE single point in our DFT code, with a search for lower electronic states, 5 runs (155 to 186 atoms): 55 to 1,104 s each on 16 vCPUs (AMD EPYC, Intel Xeon).", "HSE06-D3(BJ) single point in our DFT code, with a search for lower electronic states, 3 runs (155 to 173 atoms): 26 to 30 s each on one H200.", "ωB97M-V single point in our DFT code, with a search for lower electronic states, 3 runs (155 to 173 atoms): 72 to 90 s each on one H200.", "HSE06-D3(BJ) single point in our DFT code, with a search for lower electronic states (186 atoms): 1,960 s on 16 vCPUs (Intel Xeon Platinum 8488C).", "a run of our DFT code that needed more memory (186 atoms): 3,936 s on 16 vCPUs (Intel Xeon).", "ωB97M-V single point in our DFT code, with a search for lower electronic states (186 atoms): 4,431 s on 32 vCPUs (Intel Xeon).", "search for a molecule's low forms with the learned potential OrbMol-v2, 4 runs (2 to 31 atoms): 16 to 145 s each on 8 vCPUs (AMD EPYC, Intel Xeon).", "r²SCAN+rVV10 relaxation of a molecule in our DFT code, with the learned potential OrbMol-v2 choosing the steps, 4 runs (2 to 31 atoms): 12 to 43 s each on 16 vCPUs (AMD EPYC).", "r²SCAN+rVV10 single point of a molecule in our DFT code, with a search for lower electronic states, 2 runs (15 to 31 atoms): 29 to 65 s each on 16 vCPUs (AMD EPYC).", "rev-vdW-DF2 single point of a molecule in our DFT code, with a search for lower electronic states, 2 runs (15 to 31 atoms): 20 to 54 s each on 16 vCPUs (AMD EPYC).", "RPBE single point of a molecule in our DFT code, with a search for lower electronic states, 2 runs (15 to 31 atoms): 13 to 28 s each on 16 vCPUs (AMD EPYC).", "HSE06-D3(BJ) single point of a molecule in our DFT code, with a search for lower electronic states, 3 runs (5 to 31 atoms): 11 to 19 s each on one H200.", "ωB97M-V single point of a molecule in our DFT code, with a search for lower electronic states, 2 runs (15 to 31 atoms): 22 to 55 s each on one H200.", "r²SCAN+rVV10 single point of a molecule in our DFT code, with a search for lower electronic states, 2 runs (2 to 5 atoms): 32 to 57 s each on 8 vCPUs (AMD EPYC).", "rev-vdW-DF2 single point of a molecule in our DFT code, with a search for lower electronic states, 2 runs (2 to 5 atoms): 18 to 22 s each on 8 vCPUs (AMD EPYC).", "RPBE single point of a molecule in our DFT code, with a search for lower electronic states, 2 runs (2 to 5 atoms): 9 to 11 s each on 8 vCPUs (AMD EPYC).", "HSE06-D3(BJ) single point of a molecule in our DFT code, with a search for lower electronic states (2 atoms): 19 s on 8 vCPUs (AMD EPYC).", "ωB97M-V single point of a molecule in our DFT code, with a search for lower electronic states (2 atoms): 66 s on 8 vCPUs (AMD EPYC).", "HSE06-D3(BJ) single point in our DFT code, with a search for lower electronic states (155 atoms): 26 s on one H100.", "ωB97M-V single point in our DFT code, with a search for lower electronic states (155 atoms): 77 s on one H100.", "ωB97M-V single point of a molecule in our DFT code, with a search for lower electronic states (5 atoms): 17 s on one H100.", "r²SCAN+rVV10 single point of the bulk crystal in our DFT code, with a search for lower electronic states (30 atoms): 32 s on 16 vCPUs (AMD EPYC).", "rev-vdW-DF2 single point of the bulk crystal in our DFT code, with a search for lower electronic states (30 atoms): 13 s on 16 vCPUs (AMD EPYC).", "RPBE single point of the bulk crystal in our DFT code, with a search for lower electronic states (30 atoms): 12 s on 16 vCPUs (AMD EPYC).", "HSE06-D3(BJ) single point of the bulk crystal in our DFT code, with a search for lower electronic states (30 atoms): 26 s on one H200.", "ωB97M-V single point of the bulk crystal in our DFT code, with a search for lower electronic states (30 atoms): 43 s on one H200."]}